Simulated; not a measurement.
{"material": "amorphous Al₀.₉Zn₀.₁O₁.₄₅ on 4H-SiC", "family": "amorphous insulators on GaN and silicon carbide", "design": {"channel": "4H-SiC", "host": "Al", "guest": "Zn", "share": 0.1, "nitrogen": 0}, "what": "one periodic stack of amorphous Al₀.₉Zn₀.₁O₁.₄₅ and 4H-SiC(0001), with two interfaces", "formula": "Al44Zn5C120H24O83Si120", "method": "Quenched from the melt with the learned potential PET-MAD, and partly relaxed in r²SCAN with the channel's inner planes held. The barriers use this stack's line-up, HSE06 edges for the channel, and dielectric-dependent PBE0 edges for the vibrating glass. The channel is two mirrored halves, whose backs are capped with hydrogen and face each other across a gap.", "check_against_measurements": {"summary": "Barriers for holes were compared with 18 photoemission values from three groups, mostly of simple oxides on GaN. A change of insulator within one group's values was 0.63 eV off, against 1.03 eV for predicting no change, but among the metal oxides alone it was hardly better than predicting no change. Barriers for electrons failed the same check (1.6 eV off, no better than no change), and oxynitrides, the interface's own dipole and the other properties are unchecked.", "properties": {"barrier for holes": {"bar": "missed, with an error in a change of 0.63 eV, where 0.5 was allowed and predicting no change gives 1.03", "least_change_taken_as_resolved": "0.65 eV"}}, "failed": {"barrier for electrons": "an error in a change of 1.63 eV, against a bar of 0.50 and 1.60 for predicting no change"}}, "known_limit": "Against 12 measured cases on GaN and SiC, ten of this method's conduction edges were within about 0.8 eV, as often high as low. MgO's was about 3 eV too low, and that of an oxide of Al and Ti 1.5 eV too high. So a change in the barrier for electrons between insulators was no better than predicting none.", "caveats": ["By our own rule, a cell is partly crystallised if its cations' strongest Bragg peak is over half a perfect crystal's. Glassy ones have 0.15 to 0.4 of it, and some lie between.", "The hybrid's gaps of these glasses can miss those of real films by about 2 eV either way. Silica's is 9.9 eV against a measured 8.9 (Afanas'ev and Stesmans, 2000), and MgO's barriers on GaN are 2.3 eV for holes and 0.1 for electrons, against a measured 1.2 and 2.8 (Supardan and colleagues, 2019)."], "against_photoemission": "This very pair wasn't compared. In the check's Al₂O₃ on 4H-SiC, the insulator's conduction edge over the channel's valence edge is 0.82 eV below one group's measured value, and the barrier for holes is 0.71 eV above one group's measured value. This design may miss by another amount.", "quench_ps": 13.8, "partly_crystallised": false, "strongest_bragg_peak_of_the_cations": 0.322, "barriers_ev": {"electrons": 0.493, "holes": 3.188}, "r2scan_gap_at_one_k_point_ev": 2.738, "largest_force_left_ev_angstrom": 0.105, "structure_from_learned_potential": {"lattice_angstrom": [[9.228, 5.328, 0.0], [-9.228, 5.328, 0.0], [0.0, 0.0, 44.59]], "sites_fractional": [["Si", 0.9909, 0.4999, 0.6152], ["Si", 0.1601, 0.8331, 0.6146], ["Si", 0.9964, 0.0027, 0.615], ["Si", 0.1661, 0.3347, 0.6157], ["Si", 0.3264, 0.6703, 0.6157], ["Si", 0.3349, 0.1687, 0.6137], ["Si", 0.4933, 0.4963, 0.6158], ["Si", 0.6634, 0.8342, 0.6137], ["Si", 0.4982, 0.0002, 0.6133], ["Si", 0.6624, 0.3322, 0.6141], ["Si", 0.8312, 0.6713, 0.6154], ["Si", 0.8274, 0.1641, 0.6135], ["C", 0.1588, 0.6657, 0.6008], ["C", 0.33, 0.9984, 0.6007], ["C", 0.1657, 0.1679, 0.6012], ["C", 0.3297, 0.5029, 0.6015], ["C", 0.4962, 0.8329, 0.6005], ["C", 0.499, 0.3341, 0.5998], ["C", 0.6624, 0.6656, 0.6017], ["C", 0.831, 0.0006, 0.5999], ["C", 0.6637, 0.1671, 0.5995], ["C", 0.8276, 0.5018, 0.601], ["C", 0.9965, 0.8361, 0.6005], ["C", 0.9971, 0.3338, 0.602], ["Si", 0.165, 0.666, 0.5584], ["Si", 0.3326, 0.9995, 0.5581], ["Si", 0.1664, 0.1669, 0.5584], ["Si", 0.3326, 0.5006, 0.5588], ["Si", 0.4992, 0.8329, 0.5581], ["Si", 0.5001, 0.3336, 0.5579], ["Si", 0.6658, 0.6661, 0.5586], ["Si", 0.8332, 0.0002, 0.5578], ["Si", 0.6661, 0.1667, 0.5576], ["Si", 0.8323, 0.5006, 0.5583], ["Si", 0.9994, 0.8338, 0.5582], ["Si", 1.0, 0.3338, 0.5586], ["C", 0.1667, 0.5, 0.5441], ["C", 0.3333, 0.8333, 0.5441], ["C", 0.1667, 1.0, 0.5441], ["C", 0.3333, 0.3333, 0.5441], ["C", 0.5, 0.6667, 0.5441], ["C", 0.5, 0.1667, 0.5441], ["C", 0.6667, 0.5, 0.5441], ["C", 0.8333, 0.8333, 0.5441], ["C", 0.6667, 1.0, 0.5441], ["C", 0.8333, 0.3333, 0.5441], ["C", 0.0, 0.6667, 0.5441], ["C", 0.0, 0.1667, 0.5441], ["Si", 0.1667, 0.5, 0.5016], ["Si", 0.3333, 0.8333, 0.5016], ["Si", 0.1667, 1.0, 0.5016], ["Si", 0.3333, 0.3333, 0.5016], ["Si", 0.5, 0.6667, 0.5016], ["Si", 0.5, 0.1667, 0.5016], ["Si", 0.6667, 0.5, 0.5016], ["Si", 0.8333, 0.8333, 0.5016], ["Si", 0.6667, 1.0, 0.5016], ["Si", 0.8333, 0.3333, 0.5016], ["Si", 0.0, 0.6667, 0.5016], ["Si", 0.0, 0.1667, 0.5016], ["C", 0.1667, 0.6667, 0.4875], ["C", 0.3333, 0.0, 0.4875], ["C", 0.1667, 0.1667, 0.4875], ["C", 0.3333, 0.5, 0.4875], ["C", 0.5, 0.8333, 0.4875], ["C", 0.5, 0.3333, 0.4875], ["C", 0.6667, 0.6667, 0.4875], ["C", 0.8333, 0.0, 0.4875], ["C", 0.6667, 0.1667, 0.4875], ["C", 0.8333, 0.5, 0.4875], ["C", 0.0, 0.8333, 0.4875], ["C", 0.0, 0.3333, 0.4875], ["Si", 0.1667, 0.6667, 0.4452], ["Si", 0.3333, 0.0, 0.4452], ["Si", 0.1667, 0.1667, 0.4452], ["Si", 0.3333, 0.5, 0.4452], ["Si", 0.5, 0.8333, 0.4452], ["Si", 0.5, 0.3333, 0.4452], ["Si", 0.6667, 0.6667, 0.4452], ["Si", 0.8333, 0.0, 0.4452], ["Si", 0.6667, 0.1667, 0.4452], ["Si", 0.8333, 0.5, 0.4452], ["Si", 0.0, 0.8333, 0.4452], ["Si", 0.0, 0.3333, 0.4452], ["C", 1.0, 0.5, 0.4312], ["C", 0.1667, 0.8333, 0.4312], ["C", 0.0, 0.0, 0.4312], ["C", 0.1667, 0.3333, 0.4312], ["C", 0.3333, 0.6667, 0.4312], ["C", 0.3333, 0.1667, 0.4312], ["C", 0.5, 0.5, 0.4312], ["C", 0.6667, 0.8333, 0.4312], ["C", 0.5, 1.0, 0.4312], ["C", 0.6667, 0.3333, 0.4312], ["C", 0.8333, 0.6667, 0.4312], ["C", 0.8333, 0.1667, 0.4312], ["Si", 1.0, 0.5, 0.3887], ["Si", 0.1667, 0.8333, 0.3887], ["Si", 0.0, 0.0, 0.3887], ["Si", 0.1667, 0.3333, 0.3887], ["Si", 0.3333, 0.6667, 0.3887], ["Si", 0.3333, 0.1667, 0.3887], ["Si", 0.5, 0.5, 0.3887], ["Si", 0.6667, 0.8333, 0.3887], ["Si", 0.5, 1.0, 0.3887], ["Si", 0.6667, 0.3333, 0.3887], ["Si", 0.8333, 0.6667, 0.3887], ["Si", 0.8333, 0.1667, 0.3887], ["C", 0.1667, 0.6667, 0.3746], ["C", 0.3333, 0.0, 0.3746], ["C", 0.1667, 0.1667, 0.3746], ["C", 0.3333, 0.5, 0.3746], ["C", 0.5, 0.8333, 0.3746], ["C", 0.5, 0.3333, 0.3746], ["C", 0.6667, 0.6667, 0.3746], ["C", 0.8333, 0.0, 0.3746], ["C", 0.6667, 0.1667, 0.3746], ["C", 0.8333, 0.5, 0.3746], ["C", 0.0, 0.8333, 0.3746], ["C", 0.0, 0.3333, 0.3746], ["H", 0.1667, 0.6667, 0.3506], ["H", 0.3333, 0.0, 0.3506], ["H", 0.1667, 0.1667, 0.3506], ["H", 0.3333, 0.5, 0.3506], ["H", 0.5, 0.8333, 0.3506], ["H", 0.5, 0.3333, 0.3506], ["H", 0.6667, 0.6667, 0.3506], ["H", 0.8333, 0.0, 0.3506], ["H", 0.6667, 0.1667, 0.3506], ["H", 0.8333, 0.5, 0.3506], ["H", 0.0, 0.8333, 0.3506], ["H", 0.0, 0.3333, 0.3506], ["Si", 0.0021, 0.5022, 0.9978], ["Si", 0.1715, 0.8352, 1.0], ["Si", 0.0057, 0.0027, 0.9993], ["Si", 0.1736, 0.3496, 0.9975], ["Si", 0.3477, 0.6776, 0.0011], ["Si", 0.3388, 0.1716, 0.0003], ["Si", 0.5025, 0.5062, 0.0], ["Si", 0.6769, 0.8433, 0.9988], ["Si", 0.5076, 0.0073, 0.0012], ["Si", 0.6684, 0.3356, 0.0013], ["Si", 0.8371, 0.6708, 1.0], ["Si", 0.8353, 0.1709, 0.9993], ["C", 0.171, 0.6679, 0.0125], ["C", 0.3372, 0.0037, 0.0144], ["C", 0.1717, 0.1755, 0.0116], ["C", 0.3375, 0.5065, 0.0149], ["C", 0.5105, 0.8434, 0.0148], ["C", 0.503, 0.3378, 0.014], ["C", 0.6711, 0.673, 0.0134], ["C", 0.8416, 0.0069, 0.0138], ["C", 0.6711, 0.1725, 0.0152], ["C", 0.8371, 0.5027, 0.0136], ["C", 0.0047, 0.8364, 0.0141], ["C", 0.0033, 0.3382, 0.0125], ["Si", 0.1668, 0.6662, 0.0559], ["Si", 0.3338, 0.0005, 0.0566], ["Si", 0.1674, 0.1687, 0.0556], ["Si", 0.3335, 0.5007, 0.0566], ["Si", 0.5022, 0.8351, 0.0567], ["Si", 0.5003, 0.3339, 0.0566], ["Si", 0.6674, 0.6682, 0.056], ["Si", 0.8348, 0.001, 0.0561], ["Si", 0.6674, 0.1675, 0.057], ["Si", 0.8343, 0.5002, 0.0563], ["Si", 0.0005, 0.8338, 0.0563], ["Si", 0.0008, 0.3344, 0.0557], ["C", 0.1667, 0.5, 0.0705], ["C", 0.3333, 0.8333, 0.0705], ["C", 0.1667, 1.0, 0.0705], ["C", 0.3333, 0.3333, 0.0705], ["C", 0.5, 0.6667, 0.0705], ["C", 0.5, 0.1667, 0.0705], ["C", 0.6667, 0.5, 0.0705], ["C", 0.8333, 0.8333, 0.0705], ["C", 0.6667, 1.0, 0.0705], ["C", 0.8333, 0.3333, 0.0705], ["C", 0.0, 0.6667, 0.0705], ["C", 0.0, 0.1667, 0.0705], ["Si", 0.1667, 0.5, 0.1129], ["Si", 0.3333, 0.8333, 0.1129], ["Si", 0.1667, 1.0, 0.1129], ["Si", 0.3333, 0.3333, 0.1129], ["Si", 0.5, 0.6667, 0.1129], ["Si", 0.5, 0.1667, 0.1129], ["Si", 0.6667, 0.5, 0.1129], ["Si", 0.8333, 0.8333, 0.1129], ["Si", 0.6667, 1.0, 0.1129], ["Si", 0.8333, 0.3333, 0.1129], ["Si", 0.0, 0.6667, 0.1129], ["Si", 0.0, 0.1667, 0.1129], ["C", 0.1667, 0.6667, 0.1271], ["C", 0.3333, 0.0, 0.1271], ["C", 0.1667, 0.1667, 0.1271], ["C", 0.3333, 0.5, 0.1271], ["C", 0.5, 0.8333, 0.1271], ["C", 0.5, 0.3333, 0.1271], ["C", 0.6667, 0.6667, 0.1271], ["C", 0.8333, 0.0, 0.1271], ["C", 0.6667, 0.1667, 0.1271], ["C", 0.8333, 0.5, 0.1271], ["C", 0.0, 0.8333, 0.1271], ["C", 0.0, 0.3333, 0.1271], ["Si", 0.1667, 0.6667, 0.1694], ["Si", 0.3333, 0.0, 0.1694], ["Si", 0.1667, 0.1667, 0.1694], ["Si", 0.3333, 0.5, 0.1694], ["Si", 0.5, 0.8333, 0.1694], ["Si", 0.5, 0.3333, 0.1694], ["Si", 0.6667, 0.6667, 0.1694], ["Si", 0.8333, 0.0, 0.1694], ["Si", 0.6667, 0.1667, 0.1694], ["Si", 0.8333, 0.5, 0.1694], ["Si", 0.0, 0.8333, 0.1694], ["Si", 0.0, 0.3333, 0.1694], ["C", 1.0, 0.5, 0.1834], ["C", 0.1667, 0.8333, 0.1834], ["C", 0.0, 0.0, 0.1834], ["C", 0.1667, 0.3333, 0.1834], ["C", 0.3333, 0.6667, 0.1834], ["C", 0.3333, 0.1667, 0.1834], ["C", 0.5, 0.5, 0.1834], ["C", 0.6667, 0.8333, 0.1834], ["C", 0.5, 1.0, 0.1834], ["C", 0.6667, 0.3333, 0.1834], ["C", 0.8333, 0.6667, 0.1834], ["C", 0.8333, 0.1667, 0.1834], ["Si", 1.0, 0.5, 0.2259], ["Si", 0.1667, 0.8333, 0.2259], ["Si", 0.0, 0.0, 0.2259], ["Si", 0.1667, 0.3333, 0.2259], ["Si", 0.3333, 0.6667, 0.2259], ["Si", 0.3333, 0.1667, 0.2259], ["Si", 0.5, 0.5, 0.2259], ["Si", 0.6667, 0.8333, 0.2259], ["Si", 0.5, 1.0, 0.2259], ["Si", 0.6667, 0.3333, 0.2259], ["Si", 0.8333, 0.6667, 0.2259], ["Si", 0.8333, 0.1667, 0.2259], ["C", 0.1667, 0.6667, 0.24], ["C", 0.3333, 0.0, 0.24], ["C", 0.1667, 0.1667, 0.24], ["C", 0.3333, 0.5, 0.24], ["C", 0.5, 0.8333, 0.24], ["C", 0.5, 0.3333, 0.24], ["C", 0.6667, 0.6667, 0.24], ["C", 0.8333, 0.0, 0.24], ["C", 0.6667, 0.1667, 0.24], ["C", 0.8333, 0.5, 0.24], ["C", 0.0, 0.8333, 0.24], ["C", 0.0, 0.3333, 0.24], ["H", 0.1667, 0.6667, 0.264], ["H", 0.3333, 0.0, 0.264], ["H", 0.1667, 0.1667, 0.264], ["H", 0.3333, 0.5, 0.264], ["H", 0.5, 0.8333, 0.264], ["H", 0.5, 0.3333, 0.264], ["H", 0.6667, 0.6667, 0.264], ["H", 0.8333, 0.0, 0.264], ["H", 0.6667, 0.1667, 0.264], ["H", 0.8333, 0.5, 0.264], ["H", 0.0, 0.8333, 0.264], ["H", 0.0, 0.3333, 0.264], ["O", 0.0814, 0.3262, 0.7511], ["Al", 0.6268, 0.9671, 0.8751], ["Al", 0.0143, 0.9102, 0.738], ["O", 0.5308, 0.2734, 0.814], ["O", 0.0827, 0.9676, 0.9125], ["O", 0.3477, 0.2866, 0.7588], ["O", 0.7912, 0.9765, 0.6961], ["Al", 0.8724, 0.2065, 0.8286], ["O", 0.3389, 0.227, 0.8844], ["O", 0.2458, 0.9789, 0.862], ["O", 0.2007, 0.9934, 0.7448], ["O", 0.6147, 0.8227, 0.8521], ["O", 0.4709, 0.5226, 0.9087], ["O", 0.4766, 0.4718, 0.6514], ["O", 0.9208, 0.3463, 0.9053], ["O", 0.4739, 0.1166, 0.747], ["Al", 0.1945, 0.4507, 0.8292], ["Al", 0.1634, 0.0669, 0.8809], ["O", 0.3476, 0.0068, 0.9205], ["Al", 0.9838, 0.6863, 0.68], ["O", 0.7773, 0.7666, 0.9095], ["Al", 0.8392, 0.5605, 0.746], ["Al", 0.4976, 0.1684, 0.6742], ["O", 0.8111, 0.1586, 0.6506], ["O", 0.7666, 0.4982, 0.9092], ["O", 0.7956, 0.1249, 0.8648], ["O", 0.506, 0.005, 0.6507], ["Al", 0.481, 0.6793, 0.7161], ["O", 0.0351, 0.332, 0.848], ["Al", 0.3284, 0.9436, 0.7574], ["O", 0.3332, 0.7857, 0.7533], ["O", 0.9176, 0.7546, 0.7603], ["O", 0.9433, 0.0233, 0.7488], ["O", 0.2413, 0.1365, 0.8139], ["Al", 0.599, 0.1677, 0.8309], ["Al", 0.6646, 0.5938, 0.8992], ["O", 0.6724, 0.0671, 0.8131], ["O", 0.3518, 0.1737, 0.6503], ["Al", 0.6565, 0.1874, 0.7364], ["O", 0.8449, 0.6946, 0.6527], ["O", 0.9722, 0.8476, 0.6994], ["O", 0.9694, 0.334, 0.6948], ["Al", 0.4176, 0.097, 0.8856], ["O", 0.7266, 0.7787, 0.8004], ["O", 0.7264, 0.3392, 0.8511], ["O", 0.8185, 0.1676, 0.9633], ["Al", 0.3151, 0.8269, 0.6805], ["O", 0.1509, 0.8325, 0.6517], ["O", 0.6372, 0.5602, 0.8583], ["Al", 0.6426, 0.8846, 0.8137], ["O", 0.6746, 0.8507, 0.6503], ["O", 0.8712, 0.0583, 0.9156], ["O", 0.4854, 0.5029, 0.9643], ["O", 0.9302, 0.1019, 0.8054], ["Al", 0.9757, 0.5086, 0.7963], ["O", 0.6622, 0.3133, 0.6515], ["Al", 0.3428, 0.1735, 0.728], ["O", 0.9888, 0.0043, 0.6522], ["O", 0.6591, 0.5438, 0.7486], ["Al", 0.8199, 0.3124, 0.6716], ["O", 0.1806, 0.8405, 0.9633], ["Al", 0.5071, 0.1609, 0.9438], ["Al", 0.194, 0.9901, 0.9439], ["Al", 0.2213, 0.9635, 0.8234], ["O", 0.4926, 0.3214, 0.7006], ["O", 0.5226, 0.0233, 0.9641], ["O", 0.3319, 0.508, 0.6989], ["Al", 0.668, 0.4572, 0.8292], ["Zn", 0.1671, 0.0125, 0.6752], ["O", 0.3856, 0.6965, 0.9654], ["Al", 0.3151, 0.7349, 0.7906], ["O", 0.5373, 0.509, 0.806], ["O", 0.185, 0.3944, 0.961], ["O", 0.0068, 0.5755, 0.76], ["O", 0.3463, 0.4997, 0.8535], ["Al", 0.9055, 0.918, 0.9274], ["O", 0.9611, 0.4913, 0.6522], ["Al", 0.7654, 0.9577, 0.7352], ["Zn", 0.1673, 0.5193, 0.6808], ["Al", 0.0881, 0.4318, 0.9289], ["O", 0.6988, 0.8675, 0.9624], ["O", 0.9805, 0.4912, 0.9594], ["O", 0.8304, 0.557, 0.7038], ["Al", 0.2638, 0.3959, 0.7593], ["O", 0.5123, 0.0419, 0.86], ["Zn", 0.3635, 0.8147, 0.9322], ["Al", 0.3236, 0.391, 0.8874], ["O", 0.9013, 0.3201, 0.7966], ["Al", 0.9673, 0.2068, 0.8866], ["O", 0.6621, 0.3329, 0.9631], ["O", 0.2511, 0.3775, 0.8], ["Al", 0.3856, 0.3076, 0.799], ["O", 0.0268, 0.8904, 0.8181], ["O", 0.4828, 0.8362, 0.6967], ["O", 0.837, 0.6554, 0.9637], ["Al", 0.5848, 0.6383, 0.7708], ["O", 0.306, 0.903, 0.7992], ["O", 0.0203, 0.9883, 0.9625], ["Al", 0.9323, 0.184, 0.7696], ["O", 0.3117, 0.6882, 0.6516], ["O", 0.7697, 0.366, 0.7439], ["O", 0.5734, 0.9325, 0.9125], ["Al", 0.5255, 0.625, 0.8385], ["Al", 0.7616, 0.3434, 0.8914], ["O", 0.3457, 0.1572, 0.9625], ["O", 0.4096, 0.5685, 0.7527], ["Al", 0.798, 0.8181, 0.6766], ["Al", 0.6401, 0.5101, 0.7083], ["O", 0.2133, 0.1949, 0.7001], ["Zn", 0.0109, 0.174, 0.6826], ["O", 0.1626, 0.5862, 0.8104], ["O", 0.1475, 0.3201, 0.9032], ["O", 0.8452, 0.5711, 0.8097], ["Al", 0.0564, 0.0731, 0.8233], ["O", 0.4669, 0.7305, 0.806], ["O", 0.638, 0.6682, 0.6965], ["O", 0.5873, 0.2171, 0.9069], ["O", 0.7578, 0.1066, 0.7505], ["O", 0.3461, 0.0117, 0.6935], ["Al", 0.6394, 0.9776, 0.675], ["Al", 0.336, 0.3639, 0.6777], ["Al", 0.8185, 0.4997, 0.9474], ["Zn", 0.9866, 0.4262, 0.7328], ["O", 0.0405, 0.0966, 0.8616], ["O", 0.1414, 0.6856, 0.696], ["O", 0.6575, 0.1642, 0.6954], ["O", 0.1728, 0.3312, 0.6529], ["Al", 0.7157, 0.0136, 0.9402], ["Al", 0.3765, 0.551, 0.9424], ["O", 0.6264, 0.793, 0.746], ["Al", 0.8796, 0.7524, 0.7986], ["O", 0.2531, 0.5939, 0.9192]]}, "structure_after_r2scan": {"lattice_angstrom": [[9.228, 5.328, 0.0], [-9.228, 5.328, 0.0], [0.0, 0.0, 44.59]], "sites_fractional": [["Si", 0.9916, 0.4989, 0.6153], ["Si", 0.1607, 0.8323, 0.6146], ["Si", 0.9966, 0.0017, 0.6151], ["Si", 0.1661, 0.3334, 0.6156], ["Si", 0.3268, 0.6694, 0.6157], ["Si", 0.3355, 0.1677, 0.6136], ["Si", 0.4933, 0.4947, 0.6161], ["Si", 0.6633, 0.8328, 0.6139], ["Si", 0.4982, 0.9989, 0.6135], ["Si", 0.663, 0.3314, 0.6142], ["Si", 0.8313, 0.6701, 0.6155], ["Si", 0.8276, 0.1628, 0.6136], ["C", 0.1591, 0.6648, 0.6008], ["C", 0.3304, 0.9976, 0.6006], ["C", 0.166, 0.167, 0.6012], ["C", 0.33, 0.5021, 0.6017], ["C", 0.4967, 0.8321, 0.6006], ["C", 0.4995, 0.3334, 0.5999], ["C", 0.6623, 0.6644, 0.6019], ["C", 0.8308, 0.9994, 0.6], ["C", 0.6638, 0.166, 0.5996], ["C", 0.8282, 0.501, 0.6011], ["C", 0.9968, 0.8351, 0.6006], ["C", 0.9972, 0.3327, 0.602], ["Si", 0.1649, 0.6659, 0.5584], ["Si", 0.3327, 0.9992, 0.5581], ["Si", 0.1665, 0.1666, 0.5584], ["Si", 0.3327, 0.5006, 0.5589], ["Si", 0.4993, 0.8327, 0.5582], ["Si", 0.5003, 0.3336, 0.558], ["Si", 0.6657, 0.6657, 0.5587], ["Si", 0.8332, 0.9999, 0.5579], ["Si", 0.666, 0.1664, 0.5577], ["Si", 0.8323, 0.5005, 0.5584], ["Si", 0.9994, 0.8336, 0.5583], ["Si", 1.0, 0.3335, 0.5587], ["C", 0.1667, 0.5, 0.5441], ["C", 0.3333, 0.8333, 0.5441], ["C", 0.1667, 1.0, 0.5441], ["C", 0.3333, 0.3333, 0.5441], ["C", 0.5, 0.6667, 0.5441], ["C", 0.5, 0.1667, 0.5441], ["C", 0.6667, 0.5, 0.5441], ["C", 0.8333, 0.8333, 0.5441], ["C", 0.6667, 1.0, 0.5441], ["C", 0.8333, 0.3333, 0.5441], ["C", 0.0, 0.6667, 0.5441], ["C", 0.0, 0.1667, 0.5441], ["Si", 0.1667, 0.5, 0.5016], ["Si", 0.3333, 0.8333, 0.5016], ["Si", 0.1667, 1.0, 0.5016], ["Si", 0.3333, 0.3333, 0.5016], ["Si", 0.5, 0.6667, 0.5016], ["Si", 0.5, 0.1667, 0.5016], ["Si", 0.6667, 0.5, 0.5016], ["Si", 0.8333, 0.8333, 0.5016], ["Si", 0.6667, 1.0, 0.5016], ["Si", 0.8333, 0.3333, 0.5016], ["Si", 0.0, 0.6667, 0.5016], ["Si", 0.0, 0.1667, 0.5016], ["C", 0.1667, 0.6667, 0.4875], ["C", 0.3333, 0.0, 0.4875], ["C", 0.1667, 0.1667, 0.4875], ["C", 0.3333, 0.5, 0.4875], ["C", 0.5, 0.8333, 0.4875], ["C", 0.5, 0.3333, 0.4875], ["C", 0.6667, 0.6667, 0.4875], ["C", 0.8333, 0.0, 0.4875], ["C", 0.6667, 0.1667, 0.4875], ["C", 0.8333, 0.5, 0.4875], ["C", 0.0, 0.8333, 0.4875], ["C", 0.0, 0.3333, 0.4875], ["Si", 0.1667, 0.6667, 0.4452], ["Si", 0.3333, 0.0, 0.4452], ["Si", 0.1667, 0.1667, 0.4452], ["Si", 0.3333, 0.5, 0.4452], ["Si", 0.5, 0.8333, 0.4452], ["Si", 0.5, 0.3333, 0.4452], ["Si", 0.6667, 0.6667, 0.4452], ["Si", 0.8333, 0.0, 0.4452], ["Si", 0.6667, 0.1667, 0.4452], ["Si", 0.8333, 0.5, 0.4452], ["Si", 0.0, 0.8333, 0.4452], ["Si", 0.0, 0.3333, 0.4452], ["C", 1.0, 0.5, 0.4312], ["C", 0.1667, 0.8333, 0.4312], ["C", 0.0, 0.0, 0.4312], ["C", 0.1667, 0.3333, 0.4312], ["C", 0.3333, 0.6667, 0.4312], ["C", 0.3333, 0.1667, 0.4312], ["C", 0.5, 0.5, 0.4312], ["C", 0.6667, 0.8333, 0.4312], ["C", 0.5, 1.0, 0.4312], ["C", 0.6667, 0.3333, 0.4312], ["C", 0.8333, 0.6667, 0.4312], ["C", 0.8333, 0.1667, 0.4312], ["Si", 1.0, 0.5, 0.3887], ["Si", 0.1667, 0.8333, 0.3887], ["Si", 0.0, 0.0, 0.3887], ["Si", 0.1667, 0.3333, 0.3887], ["Si", 0.3333, 0.6667, 0.3887], ["Si", 0.3333, 0.1667, 0.3887], ["Si", 0.5, 0.5, 0.3887], ["Si", 0.6667, 0.8333, 0.3887], ["Si", 0.5, 1.0, 0.3887], ["Si", 0.6667, 0.3333, 0.3887], ["Si", 0.8333, 0.6667, 0.3887], ["Si", 0.8333, 0.1667, 0.3887], ["C", 0.1667, 0.6667, 0.3746], ["C", 0.3333, 0.0, 0.3746], ["C", 0.1667, 0.1667, 0.3746], ["C", 0.3333, 0.5, 0.3746], ["C", 0.5, 0.8333, 0.3746], ["C", 0.5, 0.3333, 0.3746], ["C", 0.6667, 0.6667, 0.3746], ["C", 0.8333, 0.0, 0.3746], ["C", 0.6667, 0.1667, 0.3746], ["C", 0.8333, 0.5, 0.3746], ["C", 0.0, 0.8333, 0.3746], ["C", 0.0, 0.3333, 0.3746], ["H", 0.1667, 0.6667, 0.3506], ["H", 0.3333, 0.0, 0.3506], ["H", 0.1667, 0.1667, 0.3506], ["H", 0.3333, 0.5, 0.3506], ["H", 0.5, 0.8333, 0.3506], ["H", 0.5, 0.3333, 0.3506], ["H", 0.6667, 0.6667, 0.3506], ["H", 0.8333, 0.0, 0.3506], ["H", 0.6667, 0.1667, 0.3506], ["H", 0.8333, 0.5, 0.3506], ["H", 0.0, 0.8333, 0.3506], ["H", 0.0, 0.3333, 0.3506], ["Si", 0.9998, 0.4968, 0.9979], ["Si", 0.1691, 0.8301, 0.0004], ["Si", 0.0031, 0.9971, 0.9994], ["Si", 0.171, 0.343, 0.9979], ["Si", 0.3449, 0.672, 0.0009], ["Si", 0.3364, 0.1663, 0.0001], ["Si", 0.5001, 0.5009, 0.0001], ["Si", 0.6751, 0.8376, 0.9989], ["Si", 0.5056, 0.0021, 0.0012], ["Si", 0.6657, 0.3303, 0.0013], ["Si", 0.8351, 0.6654, 1.0], ["Si", 0.8331, 0.1654, 0.9993], ["C", 0.1692, 0.6632, 0.0126], ["C", 0.3355, 0.9994, 0.0144], ["C", 0.1697, 0.1707, 0.0115], ["C", 0.3354, 0.5017, 0.0149], ["C", 0.5081, 0.8383, 0.0146], ["C", 0.5009, 0.3332, 0.0139], ["C", 0.6694, 0.6681, 0.0133], ["C", 0.8396, 0.0022, 0.0139], ["C", 0.6694, 0.1679, 0.0151], ["C", 0.8349, 0.4979, 0.0136], ["C", 0.0024, 0.8315, 0.0143], ["C", 0.0011, 0.3332, 0.0125], ["Si", 0.1665, 0.6652, 0.0559], ["Si", 0.3337, 0.9998, 0.0565], ["Si", 0.167, 0.1677, 0.0555], ["Si", 0.3332, 0.4999, 0.0565], ["Si", 0.5019, 0.8343, 0.0566], ["Si", 0.4998, 0.333, 0.0564], ["Si", 0.667, 0.6673, 0.0559], ["Si", 0.8345, 0.0002, 0.0561], ["Si", 0.6672, 0.1668, 0.0568], ["Si", 0.8338, 0.4992, 0.0563], ["Si", 0.9999, 0.8327, 0.0564], ["Si", 0.0002, 0.3333, 0.0557], ["C", 0.1667, 0.5, 0.0705], ["C", 0.3333, 0.8333, 0.0705], ["C", 0.1667, 1.0, 0.0705], ["C", 0.3333, 0.3333, 0.0705], ["C", 0.5, 0.6667, 0.0705], ["C", 0.5, 0.1667, 0.0705], ["C", 0.6667, 0.5, 0.0705], ["C", 0.8333, 0.8333, 0.0705], ["C", 0.6667, 1.0, 0.0705], ["C", 0.8333, 0.3333, 0.0705], ["C", 0.0, 0.6667, 0.0705], ["C", 0.0, 0.1667, 0.0705], ["Si", 0.1667, 0.5, 0.1129], ["Si", 0.3333, 0.8333, 0.1129], ["Si", 0.1667, 1.0, 0.1129], ["Si", 0.3333, 0.3333, 0.1129], ["Si", 0.5, 0.6667, 0.1129], ["Si", 0.5, 0.1667, 0.1129], ["Si", 0.6667, 0.5, 0.1129], ["Si", 0.8333, 0.8333, 0.1129], ["Si", 0.6667, 1.0, 0.1129], ["Si", 0.8333, 0.3333, 0.1129], ["Si", 0.0, 0.6667, 0.1129], ["Si", 0.0, 0.1667, 0.1129], ["C", 0.1667, 0.6667, 0.1271], ["C", 0.3333, 0.0, 0.1271], ["C", 0.1667, 0.1667, 0.1271], ["C", 0.3333, 0.5, 0.1271], ["C", 0.5, 0.8333, 0.1271], ["C", 0.5, 0.3333, 0.1271], ["C", 0.6667, 0.6667, 0.1271], ["C", 0.8333, 0.0, 0.1271], ["C", 0.6667, 0.1667, 0.1271], ["C", 0.8333, 0.5, 0.1271], ["C", 0.0, 0.8333, 0.1271], ["C", 0.0, 0.3333, 0.1271], ["Si", 0.1667, 0.6667, 0.1694], ["Si", 0.3333, 0.0, 0.1694], ["Si", 0.1667, 0.1667, 0.1694], ["Si", 0.3333, 0.5, 0.1694], ["Si", 0.5, 0.8333, 0.1694], ["Si", 0.5, 0.3333, 0.1694], ["Si", 0.6667, 0.6667, 0.1694], ["Si", 0.8333, 0.0, 0.1694], ["Si", 0.6667, 0.1667, 0.1694], ["Si", 0.8333, 0.5, 0.1694], ["Si", 0.0, 0.8333, 0.1694], ["Si", 0.0, 0.3333, 0.1694], ["C", 1.0, 0.5, 0.1834], ["C", 0.1667, 0.8333, 0.1834], ["C", 0.0, 0.0, 0.1834], ["C", 0.1667, 0.3333, 0.1834], ["C", 0.3333, 0.6667, 0.1834], ["C", 0.3333, 0.1667, 0.1834], ["C", 0.5, 0.5, 0.1834], ["C", 0.6667, 0.8333, 0.1834], ["C", 0.5, 1.0, 0.1834], ["C", 0.6667, 0.3333, 0.1834], ["C", 0.8333, 0.6667, 0.1834], ["C", 0.8333, 0.1667, 0.1834], ["Si", 1.0, 0.5, 0.2259], ["Si", 0.1667, 0.8333, 0.2259], ["Si", 0.0, 0.0, 0.2259], ["Si", 0.1667, 0.3333, 0.2259], ["Si", 0.3333, 0.6667, 0.2259], ["Si", 0.3333, 0.1667, 0.2259], ["Si", 0.5, 0.5, 0.2259], ["Si", 0.6667, 0.8333, 0.2259], ["Si", 0.5, 1.0, 0.2259], ["Si", 0.6667, 0.3333, 0.2259], ["Si", 0.8333, 0.6667, 0.2259], ["Si", 0.8333, 0.1667, 0.2259], ["C", 0.1667, 0.6667, 0.24], ["C", 0.3333, 0.0, 0.24], ["C", 0.1667, 0.1667, 0.24], ["C", 0.3333, 0.5, 0.24], ["C", 0.5, 0.8333, 0.24], ["C", 0.5, 0.3333, 0.24], ["C", 0.6667, 0.6667, 0.24], ["C", 0.8333, 0.0, 0.24], ["C", 0.6667, 0.1667, 0.24], ["C", 0.8333, 0.5, 0.24], ["C", 0.0, 0.8333, 0.24], ["C", 0.0, 0.3333, 0.24], ["H", 0.1667, 0.6667, 0.264], ["H", 0.3333, 0.0, 0.264], ["H", 0.1667, 0.1667, 0.264], ["H", 0.3333, 0.5, 0.264], ["H", 0.5, 0.8333, 0.264], ["H", 0.5, 0.3333, 0.264], ["H", 0.6667, 0.6667, 0.264], ["H", 0.8333, 0.0, 0.264], ["H", 0.6667, 0.1667, 0.264], ["H", 0.8333, 0.5, 0.264], ["H", 0.0, 0.8333, 0.264], ["H", 0.0, 0.3333, 0.264], ["O", 0.0785, 0.3086, 0.7511], ["Al", 0.6204, 0.947, 0.8752], ["Al", 0.0125, 0.896, 0.7382], ["O", 0.5239, 0.2526, 0.8143], ["O", 0.072, 0.9457, 0.913], ["O", 0.3444, 0.2658, 0.7585], ["O", 0.7897, 0.9694, 0.6964], ["Al", 0.8662, 0.1849, 0.8285], ["O", 0.329, 0.2066, 0.8848], ["O", 0.239, 0.9589, 0.8626], ["O", 0.199, 0.9761, 0.7447], ["O", 0.6042, 0.801, 0.8522], ["O", 0.4621, 0.5027, 0.9088], ["O", 0.4752, 0.4671, 0.6516], ["O", 0.9138, 0.3297, 0.905], ["O", 0.4731, 0.099, 0.7476], ["Al", 0.1871, 0.4271, 0.8288], ["Al", 0.1541, 0.0442, 0.8814], ["O", 0.3411, 0.992, 0.9208], ["Al", 0.9835, 0.6821, 0.6802], ["O", 0.7679, 0.7487, 0.9094], ["Al", 0.8384, 0.5477, 0.7459], ["Al", 0.4997, 0.1689, 0.6741], ["O", 0.8117, 0.1559, 0.6508], ["O", 0.7601, 0.4833, 0.9093], ["O", 0.7892, 0.1032, 0.8646], ["O", 0.5045, 0.002, 0.6511], ["Al", 0.4762, 0.6722, 0.7167], ["O", 0.0286, 0.3095, 0.848], ["Al", 0.3262, 0.9259, 0.7579], ["O", 0.3315, 0.7682, 0.7534], ["O", 0.917, 0.7401, 0.7606], ["O", 0.9384, 0.0058, 0.7493], ["O", 0.2351, 0.114, 0.814], ["Al", 0.5933, 0.1478, 0.831], ["Al", 0.6556, 0.5758, 0.8991], ["O", 0.6655, 0.0458, 0.8132], ["O", 0.353, 0.1715, 0.6502], ["Al", 0.6557, 0.1754, 0.7366], ["O", 0.8448, 0.6913, 0.6527], ["O", 0.9694, 0.8397, 0.6995], ["O", 0.9708, 0.3307, 0.6946], ["Al", 0.411, 0.0777, 0.8856], ["O", 0.7203, 0.7587, 0.8005], ["O", 0.7194, 0.3203, 0.8512], ["O", 0.8163, 0.1582, 0.9632], ["Al", 0.3163, 0.8258, 0.6803], ["O", 0.1531, 0.8322, 0.6519], ["O", 0.6286, 0.5389, 0.8584], ["Al", 0.6342, 0.8627, 0.8138], ["O", 0.6733, 0.8469, 0.6506], ["O", 0.8652, 0.0421, 0.9156], ["O", 0.4824, 0.4951, 0.9644], ["O", 0.9264, 0.083, 0.8054], ["Al", 0.9689, 0.4888, 0.7965], ["O", 0.6641, 0.3118, 0.6517], ["Al", 0.3425, 0.1553, 0.7271], ["O", 0.9892, 0.0023, 0.6523], ["O", 0.6591, 0.5331, 0.7485], ["Al", 0.8213, 0.3098, 0.6718], ["O", 0.1765, 0.8324, 0.9639], ["Al", 0.5022, 0.1511, 0.9437], ["Al", 0.1878, 0.9792, 0.9441], ["Al", 0.2144, 0.941, 0.8239], ["O", 0.4954, 0.3143, 0.7009], ["O", 0.5206, 0.0163, 0.9641], ["O", 0.3301, 0.5053, 0.6985], ["Al", 0.6602, 0.4369, 0.8291], ["Zn", 0.1663, 0.011, 0.6745], ["O", 0.3817, 0.6867, 0.965], ["Al", 0.3081, 0.7126, 0.7905], ["O", 0.5308, 0.4879, 0.806], ["O", 0.1812, 0.3837, 0.9611], ["O", 0.0044, 0.5601, 0.7605], ["O", 0.3379, 0.4772, 0.8535], ["Al", 0.8946, 0.8992, 0.9283], ["O", 0.9639, 0.4898, 0.6524], ["Al", 0.7615, 0.9436, 0.7354], ["Zn", 0.1662, 0.5183, 0.6802], ["Al", 0.0814, 0.4155, 0.9287], ["O", 0.6994, 0.8593, 0.9625], ["O", 0.9758, 0.4821, 0.9595], ["O", 0.83, 0.5487, 0.7037], ["Al", 0.2611, 0.3757, 0.7591], ["O", 0.5062, 0.023, 0.8603], ["Zn", 0.3569, 0.8014, 0.9319], ["Al", 0.315, 0.3705, 0.8876], ["O", 0.8962, 0.3003, 0.7967], ["Al", 0.9609, 0.1887, 0.8864], ["O", 0.6585, 0.3257, 0.9631], ["O", 0.2458, 0.3553, 0.7997], ["Al", 0.379, 0.2851, 0.7988], ["O", 0.0204, 0.8685, 0.8187], ["O", 0.4826, 0.8332, 0.6969], ["O", 0.8354, 0.6485, 0.9637], ["Al", 0.5795, 0.6213, 0.7708], ["O", 0.2993, 0.8806, 0.7996], ["O", 0.0164, 0.9796, 0.9627], ["Al", 0.9299, 0.1668, 0.7698], ["O", 0.3121, 0.6875, 0.6516], ["O", 0.7686, 0.3539, 0.7441], ["O", 0.568, 0.9177, 0.9128], ["Al", 0.5164, 0.6026, 0.8383], ["Al", 0.7549, 0.3287, 0.8915], ["O", 0.3414, 0.1481, 0.9623], ["O", 0.4062, 0.5486, 0.7525], ["Al", 0.795, 0.8111, 0.6768], ["Al", 0.6397, 0.5032, 0.7083], ["O", 0.2136, 0.1905, 0.6999], ["Zn", 0.0098, 0.1697, 0.6822], ["O", 0.1562, 0.5633, 0.8103], ["O", 0.1395, 0.3017, 0.9035], ["O", 0.8376, 0.5509, 0.8095], ["Al", 0.0502, 0.0512, 0.8235], ["O", 0.4597, 0.7072, 0.8059], ["O", 0.6373, 0.6619, 0.697], ["O", 0.5803, 0.2022, 0.9068], ["O", 0.757, 0.0945, 0.7503], ["O", 0.3474, 0.0146, 0.6941], ["Al", 0.6394, 0.9746, 0.6752], ["Al", 0.3325, 0.3606, 0.6775], ["Al", 0.8152, 0.4916, 0.9474], ["Zn", 0.9842, 0.4102, 0.7337], ["O", 0.0332, 0.0748, 0.8617], ["O", 0.1431, 0.6859, 0.6961], ["O", 0.6578, 0.1583, 0.6953], ["O", 0.1719, 0.3292, 0.6528], ["Al", 0.7118, 0.0036, 0.9403], ["Al", 0.3692, 0.537, 0.9425], ["O", 0.6205, 0.7803, 0.7467], ["Al", 0.8737, 0.733, 0.7987], ["O", 0.2461, 0.5787, 0.9191]]}, "definitions": "The barrier for holes is the channel's valence edge less the insulator's, and that for electrons is the insulator's conduction edge less the channel's. By our own rule, the glass's valence edge passes over one filled level for every 20 anions, which in oxides usually puts it 0.2 to 0.7 eV under the highest, and with nitrogen can put it further. Its conduction edge passes over up to as many empty levels that are spread over fewer than ten atoms.", "run_times": ["r²SCAN and HSE06 on the channel's crystal (8 atoms): 8 s on 16 vCPUs (Intel Xeon).", "melt, quench and vibrations of the glass with PET-MAD, 6 runs (125 atoms): 2,875 to 2,987 s each on 4 vCPUs (AMD EPYC).", "r²SCAN relaxation of the glass in the DFT code, 6 runs (125 atoms): 141 to 419 s each on 16 vCPUs (AMD EPYC, Intel Xeon).", "levels of the glass in the DFT code, once with HSE06 and twice with dielectric-dependent PBE0, 6 runs (125 atoms): 167 to 326 s each on 16 vCPUs (AMD EPYC, Intel Xeon).", "melt and quench of the insulator on the channel with PET-MAD, 10 runs (300 atoms): 976 to 2,185 s each on 16 vCPUs (AMD EPYC).", "r²SCAN relaxation of the stack in the DFT code, 10 runs (396 atoms): 149 to 284 s each on 16 vCPUs (AMD EPYC, Intel Xeon)."]}